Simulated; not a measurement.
{"property": "XPS core-level shifts at a defect", "host": "monoclinic HfO₂", "formula": "HfO2", "space_group": "P2_1/c", "defect": "Al on a site of Hf next to Al on a site of Hf", "symbol": "Al_Hf–Al_Hf(0)", "charge": 0, "series": ["Core-level shifts of Al in monoclinic HfO₂", "Core-level shifts of the host's atoms around a guest on a site of Hf next to Al on a site of Hf in monoclinic HfO₂"], "method": "Every value is calculated by DFT, and not measured, in the plane-wave PAW program VASP 6.6.1. The cell has 144 sites, on a lattice from r²SCAN in our DFT code, with one mean-value k-point, a cutoff of 410 eV and the PAW files Al_GW, Hf_sv_GW and O. The start is the lowest state of this charge in an earlier search of many sites, shapes and spins, in r²SCAN and HSE06. Its relaxation is in the meta-GGA r²SCAN, as a closed shell. That state's bonds, charges and core levels are used to choose at most three atoms, within 5.5 Å of the defect. On that structure, r²SCAN, the screened hybrid HSE06 and the GGA PBEsol give each one's binding energy as the difference of two total energies (ΔSCF), without and with a whole core hole. Its electron leaves the cell, the valence electrons relax, and the atoms and the other core electrons are held. The hole has no spin, and there is no spin–orbit coupling. Such an energy holds a constant of the PAW file, so only its shift is given, from a reference in the same supercell. Our own code aligns each cell with the perfect one by its far atoms' core levels, and takes out the potential of a charged defect's images, as Kumagai and Oba's point charges (Phys. Rev. B 89, 195205) in the crystal's calculated static permittivity. Bader charges are from critic2, with the smooth valence density summed in the whole density's basins, so they can differ from all-electron ones. The warm-ups start from neutral atoms' density, which in a charged cell draws a harmless warning from VASP's mixer (BRMIX).", "definitions": "A positive shift is to a higher binding energy. It's that between two peaks of one sample, with one Fermi level, in the limit of few defects. A defect that moves the Fermi level also moves all the peaks together, which isn't counted. A charged defect's own potential is counted, with no screening by free carriers or by a nearby defect of the other sign. The initial-state part is from the Kohn–Sham core level in the ground state, and the screening part is the rest, which is negative where the electrons screen the hole better than at the reference. The final state is the one that an SCF with a closed shell reached, and there are no satellites, widths or intensities. Few atoms lie beside a dilute defect, so a shift doesn't show that its peak could be seen. A small v is a vacancy.", "lab_check": "This method missed its lab check, whose mark was a mean miss of 25%. On 36 shifts of a host's atom with one or two known bonds changed, r²SCAN's mean miss was 0.63 eV, or 56% of the measured shifts' mean size (59% in HSE06 and 52% in PBEsol). Of the 34 that were measured at 0.3 eV or more, it gave 33 the right sign and 1 almost no shift, but it gave the smaller shift of Si–H in silicon the wrong sign. All are lines of O, C, Si, Ge or As, so no metal's line was checked, and none was measured at a lone defect in a bulk crystal. They are of the same bond at a surface, at an interface or in a film, where its strain, screening and charge differ. Our shift was too large in 13 of the 14 where our defect was charged (mostly O–H), and too small in 15 of the 22 where it was neutral. On 6 shifts between two forms of a guest, mostly in heavily doped or implanted samples, r²SCAN's mean miss was 2.55 eV (89%), with every sign right. Most of that miss is from two shifts in SiO₂ between forms of opposite charge, which it made about 2.5 times too large.", "known_error": "In our tests in r²SCAN, a cell about twice as large moved 35 shifts at 16 charged defects by a mean 0.02 eV (1.5% of their mean size) and at most 0.08, and 12 shifts at 6 neutral ones by a mean 0.04 eV (6%) and at most 0.15, at a deep defect in silicon. A cutoff of 600 eV with harder PAW files for the light elements moved 20 shifts by a mean 0.01 eV (0.7%). Like atoms' core levels in the perfect cells differ by up to 0.04 eV, and mostly by under 0.01, so a shift of under 0.1 eV means little. Searching 61 defects again, with three times the random moves, found a lower state at 7 of their 183 stable charges (4%).", "notes": ["In our tests on a few gas molecules, the frozen core of this PAW file for Al put two Al 2p shifts a mean 0.15 eV (12%) off all-electron ΔSCF's in PySCF.", "In our tests on a few gas molecules, this PAW file for Hf, with its frozen core, made Hf 4f shifts from the HfO₂ molecule's line about 0.3 eV (19%) larger than all-electron ΔSCF's in PySCF."], "lines": [{"line": "Al 2p", "atom": "Al1", "which": "the defect's own Al", "neighbours_in_r²SCAN": "6 O at 1.83 to 2.20 Å", "Bader_charge_in_r²SCAN_e": 2.51, "against": "the line of Al_Hf(-1) in the same crystal", "shift_eV": {"r²SCAN": -0.44, "HSE06": -0.46, "PBEsol": -0.41}, "agreement_between_methods": "The three methods agree on the sign. They span 0.05 eV, or 11% of their mean size.", "parts_in_r²SCAN_eV": {"initial_state": -0.5, "screening": 0.06}, "alignment_and_images_included_in_r²SCAN_eV": 0.1, "reference_sites_in_r²SCAN": [{"neighbours": "6 O at 1.85 to 2.12 Å", "Bader_charge_e": 2.52}]}, {"line": "O 1s", "atom": "O7", "which": "the O whose bonds the defect changes most, or one of several such, which is on or near a site of its own, 1.9 Å from the nearest part of the defect", "neighbours_in_r²SCAN": "1 O at 1.48 Å, 1 Al at 1.86 Å and 1 Hf at 2.36 Å", "Bader_charge_in_r²SCAN_e": -0.81, "against": "the line of O on the same kind of site in the perfect crystal", "shift_eV": {"r²SCAN": 1.97, "HSE06": 2.03, "PBEsol": 1.86}, "shift_from_the_mean_line_of_all_its_sites_eV": {"r²SCAN": 2.21, "HSE06": 2.29, "PBEsol": 2.1}, "agreement_between_methods": "The three methods agree on the sign. They span 0.17 eV, or 9% of their mean size.", "parts_in_r²SCAN_eV": {"initial_state": 1.8, "screening": 0.17}, "alignment_and_images_included_in_r²SCAN_eV": -0.16, "reference_sites_in_r²SCAN": [{"is_this_atom's": true, "share": 0.5, "neighbours": "4 Hf at 2.14 to 2.25 Å", "Bader_charge_e": -1.35, "shift_from_the_mean_eV": 0.24}, {"share": 0.5, "neighbours": "3 Hf at 2.04 to 2.14 Å", "Bader_charge_e": -1.29, "shift_from_the_mean_eV": -0.24}]}, {"line": "Hf 4f", "atom": "Hf17", "which": "the Hf whose bonds the defect changes most, or one of several such, which is on or near a site of its own, 3.6 Å from the nearest part of the defect", "neighbours_in_r²SCAN": "6 O at 1.98 to 2.24 Å", "Bader_charge_in_r²SCAN_e": 2.61, "against": "the line of Hf in the perfect crystal", "shift_eV": {"r²SCAN": 0.06, "HSE06": 0.09, "PBEsol": 0.07}, "agreement_between_methods": "The three methods agree that it's within 0.1 eV of zero. They span 0.03 eV.", "parts_in_r²SCAN_eV": {"initial_state": 0.07, "screening": -0.01}, "alignment_and_images_included_in_r²SCAN_eV": -0.16, "reference_sites_in_r²SCAN": [{"neighbours": "7 O at 2.04 to 2.25 Å", "Bader_charge_e": 2.65}]}], "structure_in_r²SCAN": {"shape": "One Al lies 0.39 Å from a 7-fold site of Hf, with 6 O at 1.83 to 2.20 Å. One Al lies 0.39 Å from a 7-fold site of Hf, with 6 O at 1.83 to 2.20 Å. Those two atoms are 4.33 Å apart. Of the host's other atoms, these have drawn together: O–O from 2.57 to 1.48 Å. Of the host's other atoms, these have drawn apart: O–Hf from 2.24 to 2.99 Å and Hf–O from 2.24 to 2.99 Å.", "largest_force_eV_per_Å": 0.02, "triplet_above_the_closed_shell_at_this_structure_and_k_point_eV": 3.43, "nearest_and_most_shifted_atoms": {"columns": "atom, x, y and z (Å from the defect's middle), Bader charge (e), and initial-state shift (eV; Al 2p, Hf 4f and O 1s) from its own site in the perfect crystal, or for one of the defect's own atoms from its reference", "rows": ["Al1 -1.088 0.268 -1.854 +2.51 -0.50", "Al2 1.089 -0.268 1.854 +2.51 -0.50", "O3 1.670 -0.872 3.483 -1.40 -0.15", "O4 -1.670 0.872 -3.483 -1.40 -0.15", "O5 -2.576 -0.847 -1.863 -1.39 -0.29", "O6 2.576 0.847 1.863 -1.39 -0.29", "O7 0.229 0.562 0.424 -0.81 +1.80", "O8 -0.229 -0.563 -0.423 -0.81 +1.80", "O9 -1.911 1.640 -0.847 -1.40 -0.13", "O10 1.911 -1.639 0.847 -1.40 -0.13", "O11 0.545 1.310 -2.401 -1.43 -0.21", "O12 -0.545 -1.311 2.401 -1.43 -0.21", "O13 -0.136 1.328 2.740 -1.37 -0.22", "O14 0.136 -1.328 -2.739 -1.37 -0.22", "Hf15 3.381 0.236 3.720 +2.64 -0.14", "Hf16 -3.380 -0.235 -3.720 +2.64 -0.15", "Hf17 -1.378 -2.817 1.167 +2.61 +0.07"]}, "references": {"Al_Hf(-1)": "One Al lies on a 7-fold site of Hf, with 6 O at 1.85 to 2.12 Å."}, "primitive_cell_Å": ["5.1136 0.0000 -0.0068", "0.0000 5.1816 0.0000", "-0.8647 0.0000 5.2237"], "supercell_matrix": [[-1, 2, -1], [1, 2, 1], [2, -1, -1]], "nearest_image_Å": 12.4}, "run_times": ["r²SCAN relaxation in VASP, with core levels and a triplet's single point, 2 runs (144 atoms): 535 to 661 s each on 16 vCPUs (AMD EPYC).", "r²SCAN relaxation of the perfect cell in VASP, with core levels and Bader charges (144 atoms): 341 s on 16 vCPUs (AMD EPYC).", "r²SCAN single point in VASP, and its Bader charges in critic2, 3 runs (144 atoms): 180 to 274 s each on 16 vCPUs (AMD EPYC, Intel Xeon).", "r²SCAN single points without a core hole and with each, in VASP, from a semilocal warm-up, 4 runs (144 atoms): 285 to 891 s each on 16 vCPUs (AMD EPYC, Intel Xeon).", "HSE06 single point without a core hole, in VASP, from a semilocal warm-up, 3 runs (144 atoms): 1,096 to 1,637 s each on 16 vCPUs (AMD EPYC, Intel Xeon).", "HSE06 single point with a core hole, in VASP, from a semilocal warm-up, 7 runs (144 atoms): 1,254 to 2,248 s each on 16 vCPUs (AMD EPYC, Intel Xeon).", "PBEsol single points without a core hole and with each, in VASP, from a semilocal warm-up, 4 runs (144 atoms): 370 to 568 s each on 16 vCPUs (AMD EPYC, Intel Xeon).", "PBEsol single point without a core hole, in VASP, from a semilocal warm-up (144 atoms): 222 s on 16 vCPUs (AMD EPYC)."]}